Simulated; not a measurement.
{"formula": "La3Zn4In4", "space_group": "Immm", "property": "magnetic ground state among collinear orders", "method": {"name": "r²SCAN", "program": "dft", "known_error": "On metals with no moment on V to Ni or in an f shell in our tests, it told rightly whether a magnet has a net moment or is an antiferromagnet in 4 of 7, gave moments to 7 of 18 that have no magnetic order, and made weak magnets' moments several times too large. Its competing phases and elements may have used any of our builds. Put on one zero, their energies agreed within 0.13 meV per atom in nine of ten, but about one magnetic run in fifty ended in another state."}, "notes": ["The moments are spins alone, and a site's is that within a sphere whose radius is about 0.4 of its atom's shortest bond.", "A label such as La1 counts that element's sites, in the structure's order."], "caution": "Some of these results are doubtful; see the notes after them.", "values": {"magnetic_order": "ferromagnetic", "kind_of_order_is_decided_in_this_method": false, "net_moment_μB_per_formula_unit": 0.59, "magnetisation_T": 0.026, "site_moments_μB": {"La1": 0.09, "La2": 0.05}, "spin_polarisation_at_fermi_level_percent": -17, "list_of_orders": [{"order": "parallel spins", "energy_meV_per_magnetic_atom": 0}, {"order": "no moments", "energy_meV_per_magnetic_atom": 2.5}]}, "structure": {"cell": {"a": 4.651, "b": 7.45, "c": 15.437}, "sites": [["La", "2a", 0, 0, 0], ["La", "4j", 0.5, 0, 0.3727], ["Zn", "4h", 0, 0.1694, 0.5], ["Zn", "4i", 0, 0, 0.2192], ["In", "8l", 0, 0.307, 0.3389]], "relaxed_in": "r²SCAN", "starting_structure": "a calculated one from the Alexandria database"}, "ground_state": {"method": "r²SCAN", "program": "dft", "energy_above_hull_meV_per_atom": 100}, "notes_on_the_results": {"notes": ["By their coarse meshes of k-points, the list's energies can be several meV off.", "The polarisation is averaged over about 0.1 eV, and is negative since it favours the minority spin.", "The magnetic order is undecided, since the lowest states are too close to rank with confidence. One of them has no moments, and the values are for another. DFT often gives a metal weak moments that the real one lacks, so this one's may not be real.", "No state is clearly lower than this one, of those found from seven collinear starts. The list's distances and energies, per La, are from rougher runs with fewer k-points, on the structure relaxed from parallel spins. With the full k-points, and relaxed only where that promised a gain, the best other state lies 2.5 meV per La higher. One rougher run, whose opposed spins are slight within the atomic spheres, ended level with parallel spins, and isn't counted among the other states."]}}